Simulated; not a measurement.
{"formula": "Tl9CeTe6", "space_group": "I4/m", "property": "a calculation that gave no result", "of": {"calculation": "the electrons' response", "settings": {"functional": "hse06"}}, "method": {"name": "the electrons' response in HSE06, for the crystal as relaxed in r²SCAN+rVV10", "program": "dft"}, "notes": ["The remaining notes are on the crystal's structure and ground state.", "r²SCAN leaves the 4f electron of trivalent Ce at the Fermi level, which can make an insulator a metal. A partly filled 4f shell has several states in r²SCAN, and a calculation can end in one that is up to 0.1 eV per atom above the lowest.", "Beside the open 4f shell of trivalent Ce, Eu or Yb, the gap in r²SCAN+rVV10 usually opens at the 4f levels, and was 4 to 8 times too narrow in our tests on five oxides.", "With spin–orbit coupling a gap in r²SCAN+rVV10 is usually too narrow, so it needn't be nearer the real one than the gap without.", "r²SCAN+rVV10 can choose the wrong magnetic order, or give one to a crystal that really has none."], "caution": "The crystal's structure or ground state is in some doubt; see the notes after the results.", "structure": {"cell": {"a": 8.924, "c": 13.222}, "sites": [["Tl", "2a", 0, 0, 0], ["Tl", "16i", 0.1367, 0.3428, 0.16], ["Ce", "2b", 0, 0, 0.5], ["Te", "4e", 0, 0, 0.2596], ["Te", "8h", 0.1711, 0.6531, 0]], "relaxed_in": "r²SCAN+rVV10", "starting_structure": "a calculated one from the Materials Project"}, "ground_state": {"method": "r²SCAN+rVV10", "program": "dft", "energy_above_hull_meV_per_atom": 0, "magnetic_order": "ferromagnetic", "kind_of_order_is_decided_in_this_method": false}, "notes_on_the_results": {"notes": ["The electrons, or their response, did not reach self-consistency.", "The remaining notes are on the crystal's structure and ground state.", "The magnetic order is undecided, since the lowest states are too close to rank with confidence. The spins lie 8.9 Å or more apart and hardly couple, so they would be paramagnetic at all but the lowest temperatures."]}, "run_times": {"this_calculation": ["HSE06 single point (16 atoms, 16 k-points, spin-polarised): 3.3 min on 16 vCPUs (AMD EPYC).", "HSE06 DFPT permittivity and Born charges with their ground state, with its SCF unconverged (16 atoms, 16 k-points, spin-polarised): 64 s on 32 vCPUs (Intel Xeon).", "HSE06 DFPT permittivity and Born charges with their ground state, stopped by an error (16 atoms, 16 k-points, spin-polarised): 3.0 h on 32 vCPUs (Intel Xeon).", "Together these used 98 vCPU-hours."]}}